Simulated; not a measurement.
{"formula": "MgTi4N5", "space_group": "Immm", "property": "surface energy and work function", "of": {"face": "(0 0 1)", "termination": "half a plane of MgN, with TiN at 1.52 Å beneath it as cut"}, "method": {"name": "r²SCAN on a slab", "program": "dft", "known_error": "In our r²SCAN tests, work functions were 0.2 eV too low on average and up to 0.7 (37 faces of 16 crystals), and five elements' mean surface energies within 21% of measurement; compounds' are untested."}, "notes": ["The surface stress is rough: in our test on one face of a metal, it went from 0.8 to 1.9 N/m with the mesh and the thickness.", "The cut leaves half of one plane on each side, and a face that ends in a whole plane can have very different values.", "The cut breaks 15.8 Mg–N (2.16 Å), 15.8 Ti–N (2.12 Å) and 7.9 Ti–Ti (2.99 Å) bonds per nm², for the two new faces together.", "The slab is bare and stoichiometric. A learned potential (PET-OMat) chose its cut and starting positions, from which r²SCAN relaxed it. A reconstruction may have been missed, and no other thickness was tried."], "values": {"surface_energy_J_per_m2": 2.05, "work_function_eV": 2.71, "tensile_surface_stress_averaged_over_directions_N_per_m": 1.6, "outer_atoms_move_out_from_slab_middle_A": {"Mg": -0.08, "N": -0.14}}, "structure": {"cell": {"a": 3.002, "b": 4.221, "c": 15.025}, "sites": [["Mg", "2a", 0, 0, 0], ["Ti", "4i", 0, 0, 0.2014], ["Ti", "4i", 0, 0, 0.4006], ["N", "2d", 0.5, 0, 0.5], ["N", "4j", 0.5, 0, 0.1036], ["N", "4j", 0.5, 0, 0.3006]], "relaxed_in": "r²SCAN", "starting_structure": "a calculated one from the Alexandria database", "slab": {"atoms": 40, "thickness_A": 15.0, "surface_cell": {"a": 4.22, "b": 6.0, "gamma": 90.0}}}, "ground_state": {"method": "r²SCAN", "program": "dft", "energy_above_hull_meV_per_atom": 7, "magnetic_order": "none"}, "run_times": {"this_property": ["The learned potential PET-OMat, first guess at the structure, which DFT may not use (10 atoms): 11 s on 4 vCPUs (AMD EPYC).", "The learned potential PET-OMat, screening and relaxations of candidate slabs, 3 runs (at most 112 atoms): from 30 s (1 face) to 2.5 min (14 faces) on 16 vCPUs, summing to 3.6 min.", "r²SCAN relaxation in a fixed cell (50 atoms, 36 k-points, cell with vacuum, 6 steps): 4 s on one H100 GPU.", "r²SCAN single point, 2 runs: 30 s (10 atoms, 2,232 k-points) and 54 s (50 atoms, 72 k-points, cell with vacuum) on 16 vCPUs.", "r²SCAN relaxation in a fixed cell, 3 runs (cell with vacuum): from 31 s (40 atoms, 54 k-points, 5 steps) to 60 s (60 atoms, 36 k-points, 6 steps) on 16 vCPUs (AMD EPYC), summing to 2.2 min.", "r²SCAN single point, 6 runs: from 22 s (10 atoms, 2,016 k-points) to 59 s (60 atoms, 72 k-points, cell with vacuum) on 16 vCPUs (AMD EPYC), summing to 3.6 min.", "Together these used 2.9 vCPU-hours and 4 s of an H100.", "These runs were for 4 cuts of its faces together."]}}